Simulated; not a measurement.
{"formula": "PuTiF7", "space_group": "P2_1", "property": "magnetic ground state among collinear orders", "method": {"name": "r²SCAN", "program": "dft", "known_error": "On compounds of Ce, Yb and the actinides in our tests, it told rightly whether a magnet has a net moment or is an antiferromagnet in 29 of 41, and gave moments to 30 of 43 that have no magnetic order."}, "notes": ["The moments are spins alone, and a site's is that within a sphere whose radius is about 0.4 of its atom's shortest bond.", "The values with spin–orbit coupling rest on a further run, with no atom moved and the spins started along c. All the others leave it out. A small change in an actinide's spin doesn't show that the coupling matters little.", "A partly filled 5f shell has several states in r²SCAN, and a calculation can end in one that is up to 0.1 eV per atom above the lowest, with another gap and another ranking of the magnetic orders.", "The moments on plutonium are the spins alone, without the orbital moment, which opposes the spin and is usually as large or larger. The real moments on plutonium, and their order, may be quite different, or they may vanish. With five 5f electrons plutonium's real moment is about 1 μB at most, and with six it is zero, so a larger spin here doesn't mean a larger real moment.", "r²SCAN puts the filled 5f levels of plutonium too high and the empty ones too low, so the real gap may be much wider than r²SCAN's, as it was by 1.5 to 2 eV in our tests of three dioxides.", "The ground state's two gaps alone don't show whether spin–orbit coupling has inverted the bands.", "With spin–orbit coupling a gap in r²SCAN is usually too narrow, unless the bands are inverted, so it needn't be nearer the real one than the gap without."], "caution": "Some of these results are doubtful; see the notes after them.", "structure": {"cell": {"a": 6.058, "b": 5.57, "c": 8.24, "beta": 101.08}, "sites": [["Pu", "2a", 0.1747, 0, 0.1824], ["Ti", "2a", 0.2973, 0.0139, 0.7146], ["F", "2a", 0.0831, 0.6584, 0.0275], ["F", "2a", 0.0548, 0.809, 0.7139], ["F", "2a", 0.1099, 0.2822, 0.7147], ["F", "2a", 0.2471, 1.0062, 0.4859], ["F", "2a", 0.3551, 0.028, 0.9492], ["F", "2a", 0.463, 0.7296, 0.2877], ["F", "2a", 0.4928, 0.2605, 0.2667]], "relaxed_in": "r²SCAN", "starting_structure": "a guess, made by putting other elements into another crystal's structure, and relaxing or resizing it with learned potentials"}, "values": {"magnetic_order": "ferromagnetic", "kind_of_order_is_decided_in_this_method": false, "net_moment_μB_per_formula_unit": 5.0, "magnetisation_T": 0.43, "site_moments_μB": {"Pu": 4.33, "Ti": 0.06}, "with_spin_orbit": {"sizes_of_spin_moments_μB": {"Pu": 4.16}, "net_spin_moment_μB_per_formula_unit": 4.85}, "without_it_on_the_same_k_points": {"sizes_of_spin_moments_μB": {"Pu": 4.33}, "net_spin_moment_μB_per_formula_unit": 5.0}, "list_of_orders": [{"order": "parallel spins", "energy_meV_per_magnetic_atom": 0}, {"order": "spins opposed in none of the Pu–Pu pairs at 4.34 Å, none at 6.07 Å and all at 6.54 Å", "energy_meV_per_magnetic_atom": 1.2}, {"order": "spins opposed in all of the Pu–Pu pairs at 4.34 Å, half at 6.07 Å and all at 6.54 Å", "energy_meV_per_magnetic_atom": 1.5}, {"order": "spins opposed in half of the Pu–Pu pairs at 4.34 Å, 3/4 at 6.07 Å and half at 6.54 Å", "energy_meV_per_magnetic_atom": 1.5}]}, "ground_state": {"method": "r²SCAN", "program": "dft", "energy_above_hull_meV_per_atom": 0}, "notes_on_the_results": {"notes": ["By their coarse meshes of k-points, the list's energies can be several meV off.", "The magnetic order is undecided, since the lowest states are too close to rank with confidence. One of them has opposed spins and no net moment, and the values are for another. The pairs that F bridges at over 140° are Pu–F–Pu at 4.34 Å (143°).", "This is the lowest state found from ten collinear starts. The list's distances and energies, per Pu, are from rougher runs with fewer k-points, on the structure relaxed from parallel spins. With the full k-points, and relaxed only where that promised a gain, the best other state lies 0.4 meV per Pu higher. In the rougher runs, an opposed order at +1.7 meV per Pu has a gap in r²SCAN that is 0.09 eV wider than parallel spins'. The list leaves out further states, from +1.6 up."]}}